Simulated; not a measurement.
{"formula": "InP", "space_group": "F-43m", "property": "dielectric response", "method": {"name": "r²SCAN perturbation theory for the field, and r²SCAN+rVV10 finite displacements for the vibrations, at 0 K", "program": "dft", "known_error": "In our tests against measurements, in r²SCAN, electronic permittivities of main-group and closed-shell compounds were typically 4% too high (65 crystals), and static ones under 20 were 4% off (85, mostly measured at room temperature)."}, "notes": ["In our tests on crystals that have gaps under 1.5 eV and no Pb or Bi, the electronic permittivity was up to 40% off.", "The indices and the reflectance, at normal incidence, hold well below the gap and above the vibrations, and the polarisability is by Clausius and Mossotti's relation.", "The listed frequencies are harmonic, at Γ and transverse, with each degenerate set given once. Stability away from Γ wasn't calculated.", "The static permittivity is for a cell that keeps its shape, so it leaves out any part from a piezoelectric strain."], "caution": "The crystal's structure or ground state is in some doubt; see the notes after the results.", "structure": {"cell": {"a": 5.886}, "sites": [["In", "4a", 0, 0, 0], ["P", "4c", 0.25, 0.25, 0.25]], "relaxed_in": "r²SCAN+rVV10", "starting_structure": "a measured one from the Crystallography Open Database"}, "values": {"static_permittivity": 12.5, "electronic_permittivity": 9.62, "ionic_permittivity": 2.89, "refractive_index": 3.1, "principal_refractive_indices": [3.102, 3.102, 3.102], "birefringence": 0.0, "reflectance_below_the_gap": 0.263, "electronic_polarisability_Å3_per_formula_unit": 9.03, "static_permittivity_tensor": [[12.5, 0, 0], [0, 12.5, 0], [0, 0, 12.5]], "electronic_permittivity_tensor": [[9.62, 0, 0], [0, 9.62, 0], [0, 0, 9.62]], "born_charges_e": [{"site": "In", "mean": 2.56}, {"site": "P", "mean": -2.56}], "infrared_active_frequencies_cm-1": [300], "permittivity_that_each_adds": [2.89], "other_optical_frequencies_cm-1": [], "highest_polar_longitudinal_frequency_cm-1": 342}, "measured": ["The measured highest Raman-active phonon that isn't an LO mode is 304 cm⁻¹, at room temperature, by Raman scattering, on a single crystal (Park and Chung, Nanoscale Research Letters, 2019).", "The measured static permittivity is 12.61, at room temperature, by infrared spectroscopy (quoted by Young and Frederikse, Journal of Physical and Chemical Reference Data, 1973).", "The measured electronic permittivity is 9.61, at 300 K (quoted by Skelton et al., arXiv:2005.00277, 2020).", "The measured refractive index is 3.05, for light of 10 μm (quoted by Durvasula and Murarka, GACIAC HB-84-01, 1984).", "A measured frequency includes anharmonicity, which a harmonic one leaves out, and a mode that the measurement doesn't see can lie higher.", "A static permittivity can change greatly with temperature where a phonon is soft.", "An index that is measured with visible or near-infrared light lies above its long-wavelength limit, and the more so the nearer the light is to the gap.", "Measured: electronic permittivity 9.6 (300 K).", "Measured: electronic permittivity 9.52 (300 K).", "Measured: highest zone-centre phonon 305 cm⁻¹ (zinc blende, single crystal, 300 K, Raman scattering).", "Measured: highest zone-centre phonon 306.9 cm⁻¹ (zinc blende (B3), confocal micro-Raman).", "Measured: refractive index 3.21 (at 1300 nm).", "Measured: refractive index 3.37.", "Measured: refractive index 3.45 (zincblende, 298 K).", "Measured: static permittivity 12.5 (300 K).", "Measured: static permittivity 12.4 (cubic).", "Measured: static permittivity 12.6 (cubic).", "Measured: zone-centre LO phonon 351 cm⁻¹ (ZnS structure, infrared reflectivity oscillator fit).", "Measured: zone-centre LO phonon 351 cm⁻¹ (zincblende, 298 K).", "Measured: zone-centre LO phonon 345 cm⁻¹ (bulk reference value)."], "ground_state": {"method": "r²SCAN+rVV10", "program": "dft", "energy_above_hull_meV_per_atom": 0, "magnetic_order": "none"}, "notes_on_the_results": {"notes": ["The ions' part of the static permittivity comes from the vibration at 300 cm⁻¹, whose kinetic energy is 79% P and 21% In.", "The remaining notes are on the crystal's structure and ground state.", "At its size, the gap in r²SCAN+rVV10 is typically 20 to 40% too narrow, by our tests, and can be under half the real one."]}, "run_times": {"this_property": ["r²SCAN+rVV10 finite-difference Γ-point phonons with their ground state (2 atoms, 432 k-points): 15 s on 4 vCPUs (Intel Xeon).", "r²SCAN DFPT permittivity and Born charges with their ground state (2 atoms, 432 k-points, 1,536-point k-mesh for the field's response in a reduced basis): 64 s on 4 vCPUs (Intel Xeon).", "Together these used 5.3 vCPU-minutes."]}}